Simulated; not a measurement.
{"formula": "La6OsI10", "space_group": "P-1", "property": "surface energy and band edges", "of": {"face": "(0 1 1)", "termination": "I, with I (out of LaI) at 0.64 Å, I at 1.12 Å, La (out of LaI) at 2.17 Å, La at 2.35 Å and La at 2.97 Å beneath it as cut"}, "method": {"name": "r²SCAN+rVV10 on a slab, with HSE06 for the band edges that are marked so", "program": "dft", "known_error": "In our tests on ten faces, ionisation energies were on average 0.4 eV off in HSE06 and 0.8 in r²SCAN, and up to 1.1 and 1.7 too low (MgO), and seven faces' affinities 0.3 and 0.4 eV off on average, and up to 0.9 and 1.2; the surface energy is untested."}, "notes": ["The cut isn't flat, but goes round some atoms.", "The cut breaks 3.1 La–I (3.39 to 3.47 Å) bonds per nm², for the two new faces together.", "The slab is bare and stoichiometric. A learned potential (PET-OMat) chose its cut and starting positions, from which r²SCAN+rVV10 relaxed it, with its middle held. A reconstruction may have been missed.", "The values leave out spin–orbit coupling."], "caution": "The crystal's structure or ground state is in some doubt; see the notes after the results.", "structure": {"cell": {"a": 8.058, "b": 9.845, "c": 10.115, "alpha": 108.56, "beta": 97.67, "gamma": 105.92}, "sites": [["La", "2i", 0.0271, 0.7239, 0.9186], ["La", "2i", 0.1196, 0.0418, 0.7468], ["La", "2i", 0.3732, 0.144, 0.1804], ["Os", "1a", 0, 0, 0], ["I", "2i", 0.0895, 0.3731, 0.8164], ["I", "2i", 0.1929, 0.7235, 0.6373], ["I", "2i", 0.2763, 0.087, 0.4637], ["I", "2i", 0.368, 0.4765, 0.2796], ["I", "2i", 0.4488, 0.8134, 0.091]], "relaxed_in": "r²SCAN+rVV10", "starting_structure": "a measured one from the Crystallography Open Database", "slab": {"atoms": 51, "thickness_A": 16.4, "surface_cell": {"a": 8.06, "b": 16.21, "gamma": 94.8}}}, "values": {"surface_energy_J_per_m2": 0.19, "ionisation_energy_eV": 4.08, "electron_affinity_eV": 3.76, "ionisation_energy_hse06_eV": 4.3, "electron_affinity_hse06_eV": 3.59, "tensile_surface_stress_averaged_over_directions_N_per_m": 0.0, "outer_atoms_move_out_from_slab_middle_A": {"I": 0.02}}, "ground_state": {"method": "r²SCAN+rVV10", "program": "dft", "energy_above_hull_meV_per_atom": 0, "magnetic_order": "none"}, "notes_on_the_results": {"notes": ["The band edges in HSE06 rest on its gap for the crystal, of 0.71 eV. In our tests on eight semiconductors of Ru or Ir, HSE06's gaps were 0.3 eV wider than measured on average, and r²SCAN's were the nearer in six.", "The remaining notes are on the crystal's structure and ground state.", "In r²SCAN+rVV10, a gap as narrow as this crystal's is often half the real one, or less."]}, "run_times": {"this_property": ["The learned potential PET-OMat, first guess at the structure, which DFT may not use (17 atoms): 15 s on 4 vCPUs (AMD EPYC).", "The learned potential PET-OMat, screening and relaxations of candidate slabs, 3 runs (at most 128 atoms): from 30 s (1 face) to 4.3 min (20 faces) on 16 vCPUs, summing to 6.1 min.", "r²SCAN+rVV10 relaxation in a fixed cell, 6 runs (cell with vacuum): from 80 s (34 atoms, 6 k-points, 8 steps) to 3.3 min (51 atoms, 6 k-points, 5 steps) on 16 vCPUs (Intel Xeon), summing to 11 min.", "r²SCAN+rVV10 single point, 12 runs: from 19 s (17 atoms, 56 k-points) to 2.8 min (51 atoms, 8 k-points, cell with vacuum) on 16 vCPUs (Intel Xeon), summing to 12 min.", "r²SCAN+rVV10 single point with band energies, 4 runs: from 23 s (17 atoms, 36 k-points, bands at 1 k-point) to 3.9 min (51 atoms, 8 k-points, bands at 17 k-points, cell with vacuum) on 16 vCPUs (Intel Xeon), summing to 11 min.", "HSE06 single point with band energies (17 atoms, 12 k-points, bands at 3 k-points): 24 s on 32 vCPUs (Intel Xeon).", "HSE06 single point (17 atoms, 12 k-points): 4.4 min on 32 vCPUs (AMD EPYC).", "HSE06 single point, 3 runs (34 atoms, cell with vacuum): from 1.9 min (4 k-points) to 2.6 min (2 k-points) on 16 vCPUs (Intel Xeon), summing to 6.9 min.", "Together these used 15 vCPU-hours.", "These runs were for 3 cuts of its faces together."]}}